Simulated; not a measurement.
{"formula": "LiFePtO4", "space_group": "Imma", "property": "magnetic ground state among collinear orders", "method": {"name": "r²SCAN+U (U = 2.5 eV on Fe)", "program": "dft", "known_error": "On oxides and halides with a U in our tests, it told rightly whether a magnet has a net moment or is an antiferromagnet in 158 of 184, missed measured ordered moments by 0.3 μB on average, and gave an order to 10 of 11 that really have none. Its competing phases and elements may have used any of our builds. Put on one zero, their energies agreed within 0.13 meV per atom in nine of ten, but about one magnetic run in fifty ended in another state."}, "notes": ["The moments are spins alone, and a site's is that within a sphere whose radius is about 0.4 of its atom's shortest bond.", "A label such as O1 counts that element's sites, in the structure's order.", "The values with spin–orbit coupling rest on a further run, with no atom moved and the spins started along c. All the others leave it out.", "In our tests on oxides, the gap in r²SCAN with a U missed measured ones by 0.5 eV on average, and was about as often too wide as too narrow."], "caution": "Some of these results are doubtful; see the notes after them.", "values": {"magnetic_order": "antiferromagnetic", "kind_of_order_is_decided_in_this_method": true, "net_moment_μB_per_formula_unit": 0.0, "site_moments_μB": {"Fe": [4.01, -4.01], "O1": [0.21, -0.21], "O2": [0.1, -0.1]}, "with_spin_orbit": {"sizes_of_spin_moments_μB": {"Fe": 4.01, "O": {"from": 0.09, "to": 0.21}}}, "without_it_on_the_same_k_points": {"sizes_of_spin_moments_μB": {"Fe": 4.01, "O": {"from": 0.1, "to": 0.21}}}, "list_of_orders": [{"order": "the ground state's order (spins opposed in none of the Fe–Fe pairs at 2.97 Å, all at 5.24 Å and none at 6.12 Å)", "energy_meV_per_magnetic_atom": -4.5}, {"order": "spins opposed in none of the Fe–Fe pairs at 2.97 Å, half at 5.24 Å and all at 6.12 Å", "energy_meV_per_magnetic_atom": -3.0}, {"order": "parallel spins", "energy_meV_per_magnetic_atom": 0}, {"order": "spins opposed in half of the Fe–Fe pairs at 2.97 Å, half at 5.24 Å and all at 6.12 Å", "energy_meV_per_magnetic_atom": 5.1}, {"order": "spins opposed in all of the Fe–Fe pairs at 2.97 Å, none at 5.24 Å and none at 6.12 Å", "energy_meV_per_magnetic_atom": 18.5}]}, "structure": {"cell": {"a": 5.934, "b": 6.121, "c": 8.507}, "sites": [["Li", "4e", 0, 0.25, 0.6399], ["Fe", "4c", 0.25, 0.25, 0.25], ["Pt", "4a", 0, 0, 0], ["O", "8h", 0, 0.0257, 0.2381], ["O", "8i", 0.2242, 0.25, 0.0083]], "relaxed_in": "r²SCAN+U (U = 2.5 eV on Fe)", "starting_structure": "a calculated one, made by putting other elements into a structure from the Materials Project or the Crystallography Open Database and relaxing it with the learned potential PET-OMat"}, "ground_state": {"method": "r²SCAN+U", "program": "dft", "energy_above_hull_meV_per_atom": 0}, "notes_on_the_results": {"notes": ["By their coarse meshes of k-points, the list's energies can be several meV off.", "Spins are parallel out to 2.97 Å, and opposed in all of the Fe–Fe pairs at 5.24 Å and in none at 5.93 Å. The spins form alternating (001) layers, 4.3 Å apart.", "This is the lowest state found from nine collinear starts. The list's distances and energies, per Fe, are from rougher runs with fewer k-points, on the structure relaxed from parallel spins. With the full k-points, and relaxed only where that promised a gain, this state lies 4.5 meV per Fe below parallel spins. Relaxing this order promised next to no gain, so its structure is the one to which the parallel start relaxed. The list leaves out further states, from +5.5 up."]}}